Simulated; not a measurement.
{"formula": "Y2B5", "space_group": "C2/c", "property": "optical response and colour of a metal", "method": {"name": "r²SCAN", "program": "dft", "known_error": "In our tests on 21 metals, its reflectance near 633 nm missed the measured one by 4 percentage points in the median, but by 19 to 28 in copper, TiN and AuAl₂, and in an earlier test by 38 in VN."}, "notes": ["The spectrum is that of independent particles, without local fields or spin–orbit coupling. The free electrons' damping isn't calculated, but taken as 0.1 eV. The transitions between bands are smeared by 0.1 eV, and their lifetimes, which would smooth peaks and dips, are left out.", "A reflectance is a flat surface's at normal incidence, and the colour is that of its mirror reflection in daylight. They and ε are means over polarisations. The film is free-standing and has that mean ε, and the sunlight is AM1.5G. The sphere is far smaller than the wavelength, and a value for a range is a mean over photon energy.", "The lowest plasmon is taken as the first energy at which ε₁ rises through zero with an ε₂ under 2, or under 5 if that zero is sharp. The strongest peak of energy loss can lie far higher. Over 8 eV ε₁ often grazes zero, so the plasmon can be many eV wide, and another zero could have counted. Its energy hasn't been tested against measurement."], "values": {"unscreened_plasma_energy_of_free_electrons_eV": 2.05, "least_unscreened_plasma_energy_over_polarisations_eV": 1.91, "polarisation_of_plasmon_and_onset": "in the direction in which the crystal conducts best", "lowest_plasmon_eV": 17.87, "interband_onset_eV": null, "reflectance_percent": {"450 nm": 41, "550 nm": 43, "633 nm": 42, "650 nm": 42}, "permittivity_at_633_nm": {"ε1": 4.3, "ε2": 13}, "interband_ε2": {"0.5 eV": 44, "0.75 eV": 32, "1 eV": 24, "1.25 eV": 20, "1.5 eV": 16, "2 eV": 13, "3 eV": 9.4, "5 eV": 7.2}, "colour_CIELAB": {"L*": 72, "a*": -3, "b*": 2, "C*": 3}, "sunlight_absorbed_by_an_opaque_piece_percent": 52, "daylight_through_a_10_nm_film_percent": 32, "width_of_hyperbolic_range_eV": 0.0, "absorption_of_a_small_sphere_in_water_um2_per_um3": {"400 to 700 nm": 18, "700 to 1350 nm": 7.1}, "mean_interband_ε2_from_800_to_2500_nm": 25}, "structure": {"cell": {"a": 14.611, "b": 7.094, "c": 7.135, "beta": 107.7}, "sites": [["Y", "8f", 0.1192, 0.0583, 0.2263], ["Y", "8f", 0.1202, 0.4327, 0.6101], ["B", "8f", 0.0393, 0.2419, 0.8601], ["B", "8f", 0.1581, 0.2484, 0.9428], ["B", "8f", 0.2486, 0.2878, 0.1725], ["B", "8f", 0.2506, 0.0764, 0.0384], ["B", "8f", 0.2486, 0.3394, 0.4095]], "relaxed_in": "r²SCAN", "starting_structure": "a guess, made by putting other elements into another crystal's structure, and relaxing or resizing it with learned potentials"}, "ground_state": {"method": "r²SCAN", "program": "dft", "energy_above_hull_meV_per_atom": 11, "magnetic_order": "none"}, "notes_on_the_results": {"notes": ["The free electrons' plasma energy is 2.05 eV (2.2 at 21° from c, 2.0 along b and 1.9 at 38° from a). The plasmon is given for light polarised in the direction in which the crystal conducts best. That polarisation's ε₁ first rises through zero at 0.37 eV, but with an ε₂ of 69 that is too damped to count as a plasmon. The lowest zero that is sharp, or has little loss, is the plasmon at 17.87 eV.", "For light polarised in the direction in which the crystal conducts best, the ε₂ of the transitions between bands is already over 1 at 0.3 eV, the lowest energy that is looked at, so no onset is given. A clear window, in which it stays under 1 just above the plasmon, is looked for only where the plasmon lies under 5 eV.", "At 633 nm, depending on the polarisation, the reflectance runs from 39 to 45%, a contrast of 6 points.", "The absorption of a small sphere of it in water has no strong, clear peak between 0.5 and 5 eV, but rises to 50 μm² per μm³ by 5 eV. The sphere's plasmon needs ε₁ near −3.5 and a small ε₂.", "From 6.20 eV to 7.95 eV, ε₁ is negative for one polarisation and positive for another, and that is the widest of several such stretches. But to count as hyperbolic it has to be larger in size than ε₂ in both, and no such range is 0.05 eV wide. Within that stretch it comes nearest at 6.64 eV, where ε is −0.28 + 6.3i at 5° from c and 1.0 + 5.7i nearly perpendicular to the bc plane.", "The remaining notes are on the crystal's structure and ground state.", "The crystal lies 11 meV per atom above another structure of this formula, one built by analogy with a form of Gd₂B₅, in space group P2_1/c."]}, "run_times": {"this_property": ["r²SCAN single point with independent-particle optics (28 atoms, 180 k-points, 152 empty bands): 38 min on 16 vCPUs (AMD EPYC)."]}}